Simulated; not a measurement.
{"formula": "NbBe2", "space_group": "Fd-3m", "property": "electric field gradients and quadrupole couplings", "method": {"name": "r²SCAN", "program": "dft", "known_error": "In our tests on 74 crystals, 83 quadrupole couplings of various elements lay typically 10% from the measured ones, and within 25% four times in five, though small ones can be far off."}, "notes": ["The gradients are for atoms at rest. Vzz is the tensor's principal value of largest size. A coupling is the size of eQVzz/h, for the isotope's tabulated quadrupole moment Q (Stone, IAEA, INDC(NDS)-0833, 2021)."], "structure": {"origin_choice": 2, "cell": {"a": 6.531}, "sites": [["Nb", "8a", 0.125, 0.125, 0.125], ["Be", "16d", 0.5, 0.5, 0.5]], "relaxed_in": "r²SCAN", "starting_structure": "a calculated one from the Materials Project"}, "values": {"sites": {"Nb": {"Vzz_1e21_V_per_m2": 0.0}, "Be": {"Vzz_1e21_V_per_m2": 0.38, "asymmetry": 0.0, "Vzz_axis": "along ⟨111⟩", "isotope": "9Be", "quadrupole_coupling_size_MHz": 0.48, "highest_NQR_line_MHz": 0.24}}}, "ground_state": {"method": "r²SCAN", "program": "dft", "energy_above_hull_meV_per_atom": 20, "magnetic_order": "none"}, "notes_on_the_results": {"notes": ["Among the atoms of Be, Vzz lies along 4 different directions."]}, "run_times": {"this_property": ["r²SCAN single point with electric field gradients, 2 runs (6 atoms): 4 s (14×14×14 k-mesh) and 7 s (18×18×18 k-mesh) on 4 vCPUs (AMD EPYC)."]}}